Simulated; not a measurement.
{"formula": "BaTi4O9", "space_group": "Pmmn", "property": "point defect", "of": {"defect": "Nb on Ti's site", "site": ["Ti", "4e", 0.25, 0.538, 0.695]}, "method": {"name": "HSE06 supercell at one k-point, with the atoms relaxed from where r²SCAN left them after a search in PBEsol, and corrected for its size, with r²SCAN's changes of energy in a larger supercell of 224 atoms", "program": "VASP 6.6.1, with our DFT code for the band gap and the permittivities, and pydefect 0.10.1 for the correction", "known_error": "Twenty donors' levels were 0.13 eV from measured ones on average, but the eight deeper than 0.1 eV were 0.3 off and the worst 1.2; those tests had no larger supercell and no relaxation in the hybrid."}, "notes": ["Where Nb has a partly filled d or f shell, its levels are less sure, since its starting structures and spins come from semilocal functionals, and a hybrid too can misplace such a shell.", "Each charge's spin was chosen at a k-point that splits degenerate levels, and in PBEsol unless another came close there, so a higher one may be the true one. Only the nearest neighbours are listed, so longer bonds may be left out. An element's sites are numbered in the order in which the structure lists them.", "The remaining notes are on the crystal's structure and ground state.", "In a wide-gap oxide of Ti, V, Nb, Ta, Mo or W, the gap in r²SCAN is typically 0 to 15% below the measured edge of absorption, by our tests."], "caution": "Some of these results are doubtful; see the notes after them.", "values": {"host_band_gap_eV": 4.46, "stable_charges": [1, 0, -1], "transition_levels": [{"charges": "+1/0", "above_valence_band_eV": 4.01, "below_conduction_band_eV": 0.46}, {"charges": "0/-1", "above_valence_band_eV": 4.06, "below_conduction_band_eV": 0.4}], "capture_of_a_carrier": {"charge_before": 0, "captures": "hole", "zero_phonon_line_eV": 4.01, "relaxation_energy_eV": 0.85, "mean_phonon_energy_meV": 95, "huang_rhys_factor": 9.0, "classical_barrier_to_nonradiative_capture_eV": 2.91, "emission_peak_if_radiative_eV": 3.15, "emission_width_at_300_K_eV": 0.69}}, "structure": {"origin_choice": 2, "cell": {"a": 3.786, "b": 14.571, "c": 6.323}, "sites": [["Ba", "2a", 0.25, 0.25, 0.2118], ["Ti", "4e", 0.25, 0.538, 0.695], ["Ti", "4e", 0.25, 0.6284, 0.248], ["O", "2b", 0.25, 0.75, 0.1604], ["O", "4e", 0.25, 0.0104, 0.3485], ["O", "4e", 0.25, 0.0994, 0.7593], ["O", "4e", 0.25, 0.5956, 0.938], ["O", "4e", 0.25, 0.6511, 0.5431]], "relaxed_in": "r²SCAN", "starting_structure": "a calculated one from the Materials Project"}, "ground_state": {"method": "r²SCAN", "program": "our DFT code", "energy_above_hull_meV_per_atom": 9, "magnetic_order": "none"}, "notes_on_the_results": {"notes": ["Charges from +1 to −1 were calculated, in a supercell of 112 atoms whose images lie 9.9 Å apart. There, at one mean-value k-point, away from Γ, VASP relaxed 30 defect structures with PBEsol, and then, with r²SCAN, the best at each charge that the defect held. A relaxation stops, often at its first step in the second functional, once it is predicted to gain under 4 meV more in the first or 8 meV in the second, and that gain is counted. One that runs out of steps may have up to 50 meV left. The size correction (after Kumagai and Oba) uses a static permittivity of 37 to 57 by axis. Each of two sites of Ti had its own search through the charges. The numbers here are for the site Ti1, on which the defect costs least in r²SCAN, to within 0.05 eV, at a charge of −1.", "VASP then relaxed the perfect cell and four of the defect's structures in HSE06, on the same lattice. The perfect cell's atoms moved by up to 0.03 Å, which gained 0.11 eV, and the defect's structures were given the same moves beforehand. The valence-band top is the perfect cell's highest level, moved by r²SCAN's step from its k-point to the true top. The gap of 4.46 eV is HSE06's by our DFT code on r²SCAN's structure, plus the 0.03 eV by which relaxing widened it at the cell's k-point.", "With r²SCAN, VASP also relaxed the states that are stable or nearly so in a larger supercell, of 224 atoms whose images lie 14.7 Å apart, and corrected them likewise. That changed their energies by +0.02 eV at +1, +0.01 eV at 0 and +0.03 eV at −1. HSE06 wasn't run in that cell, and its energies at those charges are given the same changes.", "As the Fermi level rises through the gap, the defect's charge goes from +1 to 0, then −1. (+1/0) lies 4.01 eV above the valence-band top and 0.46 eV below the conduction-band bottom. (0/−1) lies 4.06 eV above the valence-band top and 0.40 eV below the conduction-band bottom.", "Counting from the valence-band top, the study from r²SCAN's energies, in HSE06's gap of 4.43 eV on r²SCAN's structure, has (+1/−1) at 3.92 eV.", "At a charge of +1, it has 5 O at 1.81 to 2.06 Å, where Ti had 5 O at 1.74 to 2.04 Å. At a charge of 0, with one unpaired electron and 71% of the atoms' spin on one Ti, it has 5 O at 1.80 to 2.10 Å, where Ti had 5 O at 1.74 to 2.04 Å. At a charge of −1, it has 5 O at 1.82 to 2.15 Å, where Ti had 5 O at 1.74 to 2.04 Å, and lies 0.3 Å off the site.", "The defect's own relaxation in HSE06 gained 0.03 eV at +1, 0.27 eV at 0 and 0.06 eV at −1.", "At a charge of 0 the defect can capture a hole from the valence-band top, which frees 4.01 eV. The atoms then move, by 1.4 amu^½ Å in mass-weighted distance, and give 0.85 eV to phonons, so the emission peaks at 3.15 eV. Of that relaxation, 0.28 eV is the correction for the cell's size, mostly for the ions' polarisation beyond it. The motion and its forces are only those within the cell. By the forces that set off that motion, the phonons' mean energy is 95 meV, and so the Huang–Rhys factor is 9.0. That makes the band 0.67 eV wide at half its height in the cold, and 0.69 eV at 300 K. The two states' parabolas cross 2.9 eV up, which is the classical barrier to capture without light. Any error in HSE06's gap passes into these energies. Stiff modes rule the phonons' mean energy, so the Huang–Rhys factor is a lower bound. This isn't the light of a transition within Nb's own d or f shells, which wasn't calculated. In our one test, HSE06 put the emission of C in GaN 0.6 eV too low.", "The levels on the other site are only for information, and are from r²SCAN's energies in the first supercell, counted from HSE06's valence-band top. On Ti2 it costs 0.08 eV less in mid-gap, and has (+1/−1) at 4.04 eV.", "The charge 0 is stable by only 0.02 eV, which is within this method's error, so it may not be stable at all. In such a compound of Ti, HSE06's gap may be too wide as well as too narrow, and the levels' depths err with it."]}, "run_times": {"this_property": ["Our DFT code, r²SCAN single point (28 atoms, 24 k-points): 21 s on 4 vCPUs (AMD EPYC).", "Our DFT code, HSE06 single point with band energies (28 atoms, 18 k-points, bands at 8 k-points): 3.5 min on 16 vCPUs (AMD EPYC).", "Our DFT code, r²SCAN single point with band energies (28 atoms, 64 k-points, bands at 4 k-points): 36 s on 4 vCPUs (AMD EPYC).", "Our DFT code, r²SCAN DFPT Γ-point phonons, permittivity and Born charges with their ground state (28 atoms, 24 k-points, further k-points of its own for the field's response): 1.8 min on 16 vCPUs (Intel Xeon).", "pydefect, finite-size charge corrections, 51 runs: 2 to 11 s each on 4 vCPUs, summing to 2.8 min.", "Its runs, timed or not, include those on the perfect crystal, and the semilocal search for the defect's structures."]}}